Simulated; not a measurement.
{"formula": "Pb2Ga(SeO3)2BrF2", "space_group": "P2_1", "property": "electric field gradients and quadrupole couplings", "method": {"name": "r²SCAN", "program": "dft", "known_error": "In our tests on 74 crystals, 83 quadrupole couplings of various elements lay typically 10% from the measured ones, and within 25% four times in five, though small ones can be far off."}, "notes": ["The gradients are for atoms at rest. Vzz is the tensor's principal value of largest size. A coupling is the size of eQVzz/h, for the isotope's tabulated quadrupole moment Q (Stone, IAEA, INDC(NDS)-0833, 2021). A site's number counts its element's sites in the structure's order.", "Spin–orbit coupling is left out, which can move the gradients at and beside Pb. In our tests it moved some heavy elements' by next to nothing, and Bi's in Bi₂Se₃ by over half.", "We haven't compared a gradient at Pb1 and Pb2 with measurement, so the known error doesn't cover it.", "The remaining notes are on the crystal's structure and ground state.", "The gap in r²SCAN is typically 20 to 30% too narrow, by our tests.", "With spin–orbit coupling a gap in r²SCAN is usually too narrow, so it needn't be nearer the real one than the gap without."], "caution": "Some of these results are doubtful; see the notes after them.", "structure": {"cell": {"a": 8.42, "b": 5.409, "c": 10.705, "beta": 111.35}, "sites": [["Pb", "2a", 0.176, 0, 0.1853], ["Pb", "2a", 0.3045, 0.4465, 0.5096], ["Ga", "2a", 0.3219, 0.4484, 0.9476], ["Se", "2a", 0.123, 0.9502, 0.8057], ["Se", "2a", 0.491, 0.4461, 0.2719], ["Br", "2a", 0.1166, 0.9319, 0.4507], ["O", "2a", 0.0884, 0.4033, 0.2611], ["O", "2a", 0.1256, 0.2189, 0.8934], ["O", "2a", 0.17, 0.7333, 0.9332], ["O", "2a", 0.3237, 0.3862, 0.1254], ["O", "2a", 0.4222, 0.6935, 0.3352], ["O", "2a", 0.4406, 0.2195, 0.364], ["F", "2a", 0.3316, 0.493, 0.7792], ["F", "2a", 0.4746, 0.1552, 0.9692]], "relaxed_in": "r²SCAN", "starting_structure": "a calculated one from the Open Quantum Materials Database"}, "values": {"sites": {"Pb1": {"Vzz_1e21_V_per_m2": -9.75, "asymmetry": 0.55}, "Pb2": {"Vzz_1e21_V_per_m2": 10.1, "asymmetry": 0.87}, "Ga": {"Vzz_1e21_V_per_m2": -5.47, "asymmetry": 0.35, "isotope": "69Ga", "quadrupole_coupling_size_MHz": 22.6, "highest_NQR_line_MHz": 11.5}, "Se1": {"Vzz_1e21_V_per_m2": -35.3, "asymmetry": 0.12}, "Se2": {"Vzz_1e21_V_per_m2": -36.2, "asymmetry": 0.11}, "Br": {"Vzz_1e21_V_per_m2": -2.54, "asymmetry": 0.93, "Vzz_axis": "at 74° to its shortest bond (to Pb)", "isotope": "79Br", "quadrupole_coupling_size_MHz": 18.9, "highest_NQR_line_MHz": 10.8}, "O1": {"Vzz_1e21_V_per_m2": 14.1, "asymmetry": 0.28, "isotope": "17O", "quadrupole_coupling_size_MHz": 8.71, "highest_NQR_line_MHz": 2.57}, "O2": {"Vzz_1e21_V_per_m2": 13.3, "asymmetry": 0.34, "isotope": "17O", "quadrupole_coupling_size_MHz": 8.24, "highest_NQR_line_MHz": 2.42}, "O3": {"Vzz_1e21_V_per_m2": 13.3, "asymmetry": 0.35, "isotope": "17O", "quadrupole_coupling_size_MHz": 8.26, "highest_NQR_line_MHz": 2.42}, "O4": {"Vzz_1e21_V_per_m2": 13.5, "asymmetry": 0.45, "isotope": "17O", "quadrupole_coupling_size_MHz": 8.37, "highest_NQR_line_MHz": 2.42}, "O5": {"Vzz_1e21_V_per_m2": 13.0, "asymmetry": 0.21, "isotope": "17O", "quadrupole_coupling_size_MHz": 8.05, "highest_NQR_line_MHz": 2.39}, "O6": {"Vzz_1e21_V_per_m2": 13.0, "asymmetry": 0.07, "isotope": "17O", "quadrupole_coupling_size_MHz": 8.03, "highest_NQR_line_MHz": 2.41}, "F1": {"Vzz_1e21_V_per_m2": 10.9, "asymmetry": 0.13}, "F2": {"Vzz_1e21_V_per_m2": 12.5, "asymmetry": 0.21}}}, "ground_state": {"method": "r²SCAN", "program": "dft", "energy_above_hull_meV_per_atom": 0, "magnetic_order": "none"}, "notes_on_the_results": {"notes": ["By Löwdin's projections, Br's p orbital along the axis of Vzz holds 1.86 electrons, and the two across it 1.79 each on average. These counts move charge from anions to cations, so they compare only between sites with like neighbours, and to about 0.03 electron. In our tests an imbalance of under 0.2 electron followed the gradient poorly.", "Where the asymmetry is near 1, Vzz's sign and axis say little."]}, "run_times": {"this_property": ["r²SCAN single point with electric field gradients (28 atoms, 96 k-points): 12 s on 16 vCPUs (AMD EPYC).", "r²SCAN single point (28 atoms, 96 k-points): 47 s on 16 vCPUs (Intel Xeon).", "Together these used 16 vCPU-minutes."]}}